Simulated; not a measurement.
{"formula": "WO3", "space_group": "P4/nmm", "property": "Raman spectrum", "method": {"name": "harmonic modes at Γ, from force constants, Born charges and Raman tensors by perturbation theory in r²SCAN, with Placzek's formula for a powder's areas at 532 nm and 300 K, off resonance", "program": "The DFT code, with our own scripts for the modes, their symmetries and their areas", "known_error": "In our tests on 40 insulators, half of 110 measured Raman lines were met within 1.4%, and nine in ten within 7%; none of those crystals had an imaginary mode at Γ."}, "notes": ["Strongest means of largest area. Widths aren't calculated, and a narrow line may stand taller.", "Only a few kinds of bond are examined in naming a mode's motion, so it may also stretch others.", "The values leave out spin–orbit coupling.", "The remaining notes are on the crystal's structure and ground state.", "A real form can lie above another if it is made at high pressure or temperature. DFT can also misrank two forms, as r²SCAN puts rutile above anatase, and hcp Co above bcc."], "caution": "Some of these results are doubtful; see the notes after them.", "values": {"lines_allowed_by_symmetry": 4, "strongest_line_cm-1": null, "strongest_line_percent_of_area": null, "strongest_line_efficiency_1e-9_per_cm_per_sr": null, "total_efficiency_1e-9_per_cm_per_sr": null, "lines": [{"frequency_cm-1": 147, "symmetry": "A1g", "area_percent_of_strongest": null, "kinetic_energy_and_motion": "W 95%"}, {"frequency_cm-1": 245, "symmetry": "Eg", "area_percent_of_strongest": null, "kinetic_energy_and_motion": "W 51%, O 49%"}, {"frequency_cm-1": 368, "symmetry": "Eg", "area_percent_of_strongest": null, "kinetic_energy_and_motion": "O 51%, W 49%"}, {"frequency_cm-1": 833, "symmetry": "A1g", "area_percent_of_strongest": null, "kinetic_energy_and_motion": "O 95%; stretches W–O"}], "optical_modes_by_where_symmetry_allows_them": {"Raman": "2A1g + 2Eg", "infrared": "3A2u + 4Eu", "neither Raman nor infrared": "A1u + 2B1u + B2u"}, "mean_electronic_permittivity": 5.82}, "measured": ["Measured on WO3 (P21/c): electronic permittivity 5 (300 K)."], "structure": {"origin_choice": 2, "cell": {"a": 5.3, "c": 3.97}, "sites": [["W", "2c", 0.25, 0.25, 0.0702], ["O", "2c", 0.25, 0.25, 0.5083], ["O", "4d", 0, 0, 0]], "relaxed_in": "r²SCAN", "starting_structure": "a calculated one from the Materials Project"}, "ground_state": {"method": "r²SCAN", "program": "dft", "energy_above_hull_meV_per_atom": 10, "magnetic_order": "none"}, "notes_on_the_results": {"notes": ["By the unsettled areas, the line of largest area, at 833 cm⁻¹ and of symmetry A1g, has an efficiency of 2895 × 10⁻⁹ per cm and steradian, and 90% of the area of all the lines. Together, they have 3212 × 10⁻⁹ per cm and steradian.", "No strongest line or area counts as a value, since the structure is unstable as calculated.", "In the vibration at 833 cm⁻¹, with the largest move of an atom taken as 0.1 Å, the first-order changes of length include 0.00 to +0.11 Å for W–O (1.74 to 1.89 Å long, and changing most at 1.74).", "With a least direct gap of only 0.94 eV in r²SCAN, the Raman strengths are rough, and in our test a gap of 1.2 eV gave ZnO the wrong strongest line. They grow fast as a gap narrows, so any error in the gap shows in them, and a laser of 2.33 eV that is near the real gap, or above it, gives other strengths, by resonance.", "An imaginary frequency means that in r²SCAN the crystal would distort along that vibration. Moving the atoms along the vibration at 167i cm⁻¹ would lower the space group to Aem2 or Pmn2_1, or further, depending on how its components are combined.", "An imaginary mode, Eu at 167i cm⁻¹, isn't Raman-active, and so isn't among the lines.", "Its harmonic spectrum, by frozen waves, has a mode of 165i cm⁻¹ at Γ, so the crystal may distort at 0 K, and all of this is for the undistorted structure.", "The remaining notes are on the crystal's structure and ground state.", "The crystal lies 10 meV per atom above another structure of this formula, a measured one (COD 2106293) in space group P-1.", "At its size, the gap in r²SCAN is typically 20 to 40% too narrow, by our tests, and can be under half the real one."]}, "run_times": {"this_property": ["r²SCAN DFPT Γ-point phonons, permittivity and Born charges with their ground state (8 atoms, 200 k-points, 891-point k-mesh for the density and further k-points of its own for the field's response): 42 s on 16 vCPUs (AMD EPYC).", "r²SCAN DFPT Raman tensors and χ⁽²⁾ with their ground state (8 atoms, 150 k-points, 1,400-point k-mesh for the density and further k-points of its own for the field's response): 2.3 min on 16 vCPUs (AMD EPYC).", "Together these used 49 vCPU-minutes."]}}